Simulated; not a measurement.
{"formula": "Pt4Cu3Ga", "space_group": "I4/mmm", "property": "relaxed structure and formation energy", "method": {"name": "r²SCAN", "program": "our DFT code", "known_error": "On alloys and other crystals with few anions or none in our tests, it missed measured formation enthalpies by 0.05 eV per atom and volumes by 1.5% on average. Its competing phases and elements may have used any of our builds. Put on one zero, their energies agreed within 0.13 meV per atom in nine of ten, but about one magnetic run in fifty ended in another state."}, "notes": ["A learned potential took the relaxation's first steps, and DFT finished it. No distortion of lower symmetry was looked for, except any that an order of spins or orbitals brings, so the crystal may be unstable against one.", "The values with spin–orbit coupling rest on a further run, with no atom moved. All the others leave it out. In our tests on six compounds, our DFT code and VASP differed by 0.01 eV per atom on average in the coupling's effect on the formation energy.", "The hull is built from a list of measured and predicted phases of these elements, in the same method. Most of those were relaxed by a learned potential and then loosely by DFT, which in a few left the potential's cell as it was.", "In our tests the cohesive energies of 22 transition metals missed by 0.4 eV per atom on average, and a compound carries its elements' errors in proportion.", "The states at the Fermi level are averaged over about 0.1 eV.", "A label such as Cu1 counts that element's sites, in the structure's order.", "The formation energy is relative to fcc Pt, fcc Cu and α-Ga."], "caution": "Some of these results are doubtful; see the notes after them.", "values": {"formation_energy_eV_per_atom": -0.36, "energy_above_hull_meV_per_atom": 0, "cohesive_energy_eV_per_atom": 5.02, "band_gap_eV": 0.0, "states_at_fermi_level_per_eV_per_atom": 0.37, "unenhanced_sommerfeld_coefficient_mJ_per_K2_per_mol_of_atoms": 0.86, "density_g_per_cm3": 15.8, "volume_Å3_per_atom": 13.67, "magnetic_order": "none", "formation_energy_with_spin_orbit_eV_per_atom": -0.336, "band_gap_with_spin_orbit_eV": 0.0, "states_at_fermi_level_with_spin_orbit_per_eV_per_atom": 0.38, "dimensions_of_bonding": 3, "is_polar": false, "nearest_neighbours_Å": {"Pt–Cu": 2.63, "Pt–Ga": 2.63}, "neighbours": {"Pt": "6 Cu (4 at 2.63 and 2 at 2.65 Å), 2 Ga at 2.63 Å and 4 Pt at 2.82 Å [cuboctahedron]", "Cu1": "8 Pt at 2.63 Å and 4 Ga at 2.82 Å [cuboctahedron]", "Cu2": "8 Pt (4 at 2.63 and 4 at 2.65 Å) and 4 Cu at 2.82 Å [cuboctahedron]", "Ga": "8 Pt at 2.63 Å and 4 Cu at 2.82 Å [cuboctahedron]"}, "shortest_distances_of_other_pairs_Å": {"Ga–Ga": 3.98}, "lowest_mixture_of_other_formulas": [{"formula": "Pt3Cu2Ga", "space_group": "C2/m", "share_of_atoms": 0.75, "formation_energy_eV_per_atom": -0.419, "structure_is_from": "our own calculations"}, {"formula": "PtCu", "space_group": "R-3m", "share_of_atoms": 0.25, "formation_energy_eV_per_atom": -0.184, "structure_is_from": "the Materials Project"}], "energy_above_that_mixture_meV_per_atom": 0}, "structure": {"cell": {"a": 3.981, "c": 13.802}, "sites": [["Pt", "8g", 0, 0.5, 0.1244], ["Cu", "2a", 0, 0, 0], ["Cu", "4e", 0, 0, 0.2493], ["Ga", "2b", 0, 0, 0.5]], "relaxed_in": "r²SCAN", "before_relaxation": {"source": "a guess, made by putting other elements into another crystal's structure, and relaxing or resizing it with learned potentials", "space_group": "I4/mmm", "cell": {"a": 3.991, "c": 13.825}, "sites": [["Pt", "8g", 0, 0.5, 0.1235], ["Cu", "2a", 0, 0, 0], ["Cu", "4e", 0, 0, 0.2484], ["Ga", "2b", 0, 0, 0.5]]}}, "notes_on_the_results": {"notes": ["Learned potentials relaxed some other structures of this formula and put them higher, and DFT didn't calculate them, so one may still be lower. The nearest is in space group P4/mmm, and is estimated to lie about 20 meV per atom higher.", "The relaxed crystal is itself among the listed phases, one built by analogy with a form of Pt₄Cu₃Al.", "No lower state came from starting with parallel spins."]}, "run_times": {"relaxation_and_ground_state": ["The learned potential PET-MAD, first guess at the structure, which DFT may not use (8 atoms): 12 s on 4 vCPUs (AMD EPYC).", "Our DFT code, r²SCAN single point, 5 runs (8 atoms): from 8 s (400 k-points, light settings) to 15 s (800 k-points) on 4 vCPUs (AMD EPYC), summing to 55 s.", "Our DFT code, r²SCAN relaxation (8 atoms, 400 k-points, 5 steps): 15 s on 4 vCPUs (AMD EPYC).", "Our DFT code, r²SCAN single point with band energies (8 atoms, 400 k-points, bands at 184 k-points): 19 s on 4 vCPUs (AMD EPYC).", "Our DFT code, r²SCAN single point with density of states (8 atoms, 243 k-points, 1,944-point k-mesh for the density of states): 18 s on 4 vCPUs (AMD EPYC).", "Our DFT code, r²SCAN+SOC single point with density of states (8 atoms, 243 k-points, 1,944-point k-mesh for the density of states): 21 s on 16 vCPUs (AMD EPYC).", "Together these used 14 vCPU-minutes."]}}